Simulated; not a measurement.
{"series": "Bi through sheets with one chalcogen vacancy in the upper face", "what_changes": "the sheet", "about": "These values are gathered from the members' own records, and the series may have further members that aren't given here. A pair of members is compared in the methods that have both. The methods disagree on it if two put it in opposite orders, each by more than any stated margin, and it's otherwise too close to tell if one is within that margin. Signs are counted likewise. A percentage is null where the mean size is within the margin. Agreement between methods doesn't show that they're right.", "quantities": [{"quantity": "the barrier for one neutral atom to pass through, from where it lands on the upper face (0 where it falls into the opening; a low one can hide a deep trap, as it leaves out the energy to get away), in eV", "methods_and_checks": ["Plane-wave PAW DFT in our DFT code, on a neutral, free-standing sheet. r²SCAN+rVV10 (in TaS₂ and NbS₂, rev-vdW-DF2) relaxed the minima and paths, which the learned potential PET-MAD-S 1.6 proposed, and the other functionals are single points at its structures. The barriers are unchecked, as we found no measured one for a metal's passage through a known opening. Against related measurements, mostly on supported sheets or bulk crystals, r²SCAN+rVV10 missed two of our marks. Taking a top under the free atom's energy plus 0.3 eV as passable, it gave 4 of 5 reported outcomes (3 of them inferred with DFT's help), but not the only one that was blocked, Au at bilayer silica. For K on graphene it gave a binding 46% (0.46 eV) stronger, and a height just over 7% lower, than those on graphite, against marks of 25% and 7%. It met our marks on 6 bond lengths in graphene's holes (1.2% off on average; 4 are EXAFS fits of N-doped carbon powders) and on adatoms' sites and magnetism (5 of 6 right, but not Co's site). The search can miss a lower path or minimum. A second one, with other random starts and twice the effort, moved 5 of 58 random cases' barriers by over 0.1 eV: one down by 0.4 eV (53%), and four up by 8 to 14%. Another learned potential led DFT to a barrier over 0.1 eV lower in 2 of 27 (by 4 to 5%), and to such a deeper minimum in 1 of 28 (by 7% of its binding). Cells about twice as large moved 10 barriers by 0.05 eV on average (1.5% of their mean, but 45% of the smallest), and their binding energies by up to 7%, though the cases that depend most on the k-mesh weren't among them. In 4 cases VASP, on the same structures, differed by up to 0.02 eV in the barrier (at most 8%) and up to 0.13 eV in the binding energy (29% of that one)."], "members": [{"member": "monolayer 1H-MoSe₂", "note": "The program couldn't confirm that the top is a first-order saddle.", "r²SCAN+rVV10": 6.97, "HSE06+rVV10": 6.77, "rev-vdW-DF2": 6.75, "RPBE": 6.67}, {"member": "monolayer 1H-MoS₂", "r²SCAN+rVV10": 8.44, "HSE06+rVV10": 8.17, "rev-vdW-DF2": 8.2, "RPBE": 8.25}, {"member": "monolayer 1H-MoTe₂", "r²SCAN+rVV10": 5.75, "HSE06+rVV10": 5.8, "rev-vdW-DF2": 5.49, "RPBE": 5.34}, {"member": "monolayer 1H-NbS₂", "note": "On the way from below the atom meets a trap, out of which it has to climb about 4.8 eV in rev-vdW-DF2, more than the barrier from that side.", "rev-vdW-DF2": 4.78, "r²SCAN+rVV10": 4.99, "RPBE": 4.54}, {"member": "monolayer 1H-TaS₂", "rev-vdW-DF2": 4.93, "r²SCAN+rVV10": 4.91, "RPBE": 4.96}, {"member": "monolayer 1H-WSe₂", "r²SCAN+rVV10": 7.69, "HSE06+rVV10": 7.68, "rev-vdW-DF2": 7.41, "RPBE": 7.4}, {"member": "monolayer 1H-WS₂", "r²SCAN+rVV10": 9.47, "HSE06+rVV10": 9.33, "rev-vdW-DF2": 9.24, "RPBE": 9.36}, {"member": "monolayer 1T-HfSe₂", "note": "The finer k-mesh moved r²SCAN+rVV10's binding energy from 2.42 to 2.96 eV, so it probably depends on the cell's size too. The finer k-mesh moved r²SCAN+rVV10's barrier from 3.54 to 4.38 eV, so it probably depends on the cell's size too.", "r²SCAN+rVV10": 4.38, "HSE06+rVV10": 4.26, "rev-vdW-DF2": 3.83, "RPBE": 3.88}, {"member": "monolayer 1T-PtSe₂", "note": "The finer k-mesh moved r²SCAN+rVV10's binding energy from 3.15 to 3.56 eV, so it probably depends on the cell's size too. The finer k-mesh moved r²SCAN+rVV10's barrier from 2.86 to 3.34 eV, so it probably depends on the cell's size too.", "r²SCAN+rVV10": 3.34, "HSE06+rVV10": 3.48, "rev-vdW-DF2": 2.88, "RPBE": 2.62}, {"member": "monolayer 1T-PtS₂", "note": "The finer k-mesh moved r²SCAN+rVV10's binding energy from 2.93 to 3.23 eV, so it probably depends on the cell's size too. The finer k-mesh moved r²SCAN+rVV10's barrier from 2.90 to 3.15 eV, so it probably depends on the cell's size too.", "r²SCAN+rVV10": 3.15, "HSE06+rVV10": 3.29, "rev-vdW-DF2": 2.84, "RPBE": 2.7}, {"member": "monolayer 1T-SnS₂", "note": "On the way from below the atom meets a trap, out of which it has to climb about 2.0 eV in r²SCAN+rVV10, more than the barrier from that side. The finer k-mesh moved r²SCAN+rVV10's barrier from 2.20 to 2.45 eV, so it probably depends on the cell's size too.", "r²SCAN+rVV10": 2.45, "HSE06+rVV10": 2.35, "rev-vdW-DF2": 1.93, "RPBE": 2.04}, {"member": "monolayer 1T-TiS₂", "r²SCAN+rVV10": 3.3, "HSE06+rVV10": 3.15, "rev-vdW-DF2": 3.08, "RPBE": 3.08}, {"member": "monolayer 1T-ZrS₂", "note": "The finer k-mesh moved r²SCAN+rVV10's binding energy from 2.13 to 2.60 eV, so it probably depends on the cell's size too. The finer k-mesh moved r²SCAN+rVV10's barrier from 3.36 to 3.93 eV, so it probably depends on the cell's size too.", "r²SCAN+rVV10": 3.93, "HSE06+rVV10": 3.77, "rev-vdW-DF2": 3.47, "RPBE": 3.37}, {"member": "monolayer GaS", "note": "The finer k-mesh moved r²SCAN+rVV10's binding energy from 2.21 to 2.53 eV, so it probably depends on the cell's size too. The finer k-mesh moved r²SCAN+rVV10's barrier from 4.27 to 4.53 eV, so it probably depends on the cell's size too.", "r²SCAN+rVV10": 4.53, "HSE06+rVV10": 4.36, "rev-vdW-DF2": 3.63, "RPBE": 3.74}, {"member": "monolayer GaSe", "note": "The finer k-mesh moved r²SCAN+rVV10's binding energy from 2.48 to 2.86 eV, so it probably depends on the cell's size too. The finer k-mesh moved r²SCAN+rVV10's barrier from 3.63 to 3.93 eV, so it probably depends on the cell's size too.", "r²SCAN+rVV10": 3.93, "HSE06+rVV10": 3.77, "rev-vdW-DF2": 2.94, "RPBE": 2.98}, {"member": "monolayer InSe", "note": "On the way from below the atom meets a trap, out of which it has to climb about 1.8 eV in r²SCAN+rVV10, more than the barrier from that side. The path crosses the sheet about 5.2 Å from the defect's middle, and so beside the opening. The finer k-mesh moved r²SCAN+rVV10's barrier from 3.13 to 3.38 eV, so it probably depends on the cell's size too.", "r²SCAN+rVV10": 3.38, "HSE06+rVV10": 3.32, "rev-vdW-DF2": 2.92, "RPBE": 2.89}], "agreement": {"margin": 0.1, "all methods": {"on_each_member's_sign": {"agree": 16, "disagree": 0}, "on_each_pair's_order": {"agree": 107, "disagree": 6, "too_close_to_tell": 7}}, "rev-vdW-DF2 against r²SCAN+rVV10": {"on_each_member's_sign": {"agree": 16, "disagree": 0}, "on_each_pair's_order": {"agree": 108, "disagree": 2, "too_close_to_tell": 10}, "mean_difference": -0.393, "mean_absolute_difference_as_percent_of_the_mean_size": 7.9, "mean_absolute_difference_in_changes_between_members_as_percent_of_their_mean_size": 12.1}, "RPBE against r²SCAN+rVV10": {"on_each_member's_sign": {"agree": 16, "disagree": 0}, "on_each_pair's_order": {"agree": 111, "disagree": 1, "too_close_to_tell": 8}, "mean_difference": -0.424, "mean_absolute_difference_as_percent_of_the_mean_size": 8.5, "mean_absolute_difference_in_changes_between_members_as_percent_of_their_mean_size": 12.6}, "HSE06+rVV10 against r²SCAN+rVV10": {"on_each_member's_sign": {"agree": 14, "disagree": 0}, "on_each_pair's_order": {"agree": 84, "disagree": 1, "too_close_to_tell": 6}, "mean_difference": -0.0864, "mean_absolute_difference_as_percent_of_the_mean_size": 2.6, "mean_absolute_difference_in_changes_between_members_as_percent_of_their_mean_size": 5.6}}}, {"quantity": "the atom's binding energy in the deepest minimum that was found at the opening with the sheet's atoms in their places, from the free atom (positive where it binds), in eV", "methods_and_checks": ["Plane-wave PAW DFT in our DFT code, on a neutral, free-standing sheet. r²SCAN+rVV10 (in TaS₂ and NbS₂, rev-vdW-DF2) relaxed the minima and paths, which the learned potential PET-MAD-S 1.6 proposed, and the other functionals are single points at its structures. The barriers are unchecked, as we found no measured one for a metal's passage through a known opening. Against related measurements, mostly on supported sheets or bulk crystals, r²SCAN+rVV10 missed two of our marks. Taking a top under the free atom's energy plus 0.3 eV as passable, it gave 4 of 5 reported outcomes (3 of them inferred with DFT's help), but not the only one that was blocked, Au at bilayer silica. For K on graphene it gave a binding 46% (0.46 eV) stronger, and a height just over 7% lower, than those on graphite, against marks of 25% and 7%. It met our marks on 6 bond lengths in graphene's holes (1.2% off on average; 4 are EXAFS fits of N-doped carbon powders) and on adatoms' sites and magnetism (5 of 6 right, but not Co's site). The search can miss a lower path or minimum. A second one, with other random starts and twice the effort, moved 5 of 58 random cases' barriers by over 0.1 eV: one down by 0.4 eV (53%), and four up by 8 to 14%. Another learned potential led DFT to a barrier over 0.1 eV lower in 2 of 27 (by 4 to 5%), and to such a deeper minimum in 1 of 28 (by 7% of its binding). Cells about twice as large moved 10 barriers by 0.05 eV on average (1.5% of their mean, but 45% of the smallest), and their binding energies by up to 7%, though the cases that depend most on the k-mesh weren't among them. In 4 cases VASP, on the same structures, differed by up to 0.02 eV in the barrier (at most 8%) and up to 0.13 eV in the binding energy (29% of that one)."], "members": [{"member": "monolayer 1H-MoSe₂", "note": "The program couldn't confirm that the top is a first-order saddle.", "r²SCAN+rVV10": 3.12, "HSE06+rVV10": 3.7, "rev-vdW-DF2": 3.29, "RPBE": 2.23}, {"member": "monolayer 1H-MoS₂", "r²SCAN+rVV10": 2.92, "HSE06+rVV10": 3.46, "rev-vdW-DF2": 3.12, "RPBE": 2.06}, {"member": "monolayer 1H-MoTe₂", "r²SCAN+rVV10": 3.62, "HSE06+rVV10": 4.23, "rev-vdW-DF2": 3.75, "RPBE": 2.72}, {"member": "monolayer 1H-NbS₂", "rev-vdW-DF2": 2.96, "r²SCAN+rVV10": 2.55, "RPBE": 2.07}, {"member": "monolayer 1H-TaS₂", "rev-vdW-DF2": 2.86, "r²SCAN+rVV10": 2.34, "RPBE": 1.97}, {"member": "monolayer 1H-WSe₂", "r²SCAN+rVV10": 2.84, "HSE06+rVV10": 3.38, "rev-vdW-DF2": 2.99, "RPBE": 1.92}, {"member": "monolayer 1H-WS₂", "r²SCAN+rVV10": 2.62, "HSE06+rVV10": 3.12, "rev-vdW-DF2": 2.81, "RPBE": 1.73}, {"member": "monolayer 1T-HfSe₂", "note": "The finer k-mesh moved r²SCAN+rVV10's binding energy from 2.42 to 2.96 eV, so it probably depends on the cell's size too. The finer k-mesh moved r²SCAN+rVV10's barrier from 3.54 to 4.38 eV, so it probably depends on the cell's size too.", "r²SCAN+rVV10": 2.96, "HSE06+rVV10": 3.27, "rev-vdW-DF2": 2.96, "RPBE": 2.06}, {"member": "monolayer 1T-PtSe₂", "note": "The finer k-mesh moved r²SCAN+rVV10's binding energy from 3.15 to 3.56 eV, so it probably depends on the cell's size too. The finer k-mesh moved r²SCAN+rVV10's barrier from 2.86 to 3.34 eV, so it probably depends on the cell's size too.", "r²SCAN+rVV10": 3.56, "HSE06+rVV10": 3.9, "rev-vdW-DF2": 3.54, "RPBE": 2.47}, {"member": "monolayer 1T-PtS₂", "note": "The finer k-mesh moved r²SCAN+rVV10's binding energy from 2.93 to 3.23 eV, so it probably depends on the cell's size too. The finer k-mesh moved r²SCAN+rVV10's barrier from 2.90 to 3.15 eV, so it probably depends on the cell's size too.", "r²SCAN+rVV10": 3.23, "HSE06+rVV10": 3.59, "rev-vdW-DF2": 3.23, "RPBE": 2.16}, {"member": "monolayer 1T-SnS₂", "note": "The finer k-mesh moved r²SCAN+rVV10's barrier from 2.20 to 2.45 eV, so it probably depends on the cell's size too.", "r²SCAN+rVV10": 2.25, "HSE06+rVV10": 2.43, "rev-vdW-DF2": 2.21, "RPBE": 1.37}, {"member": "monolayer 1T-TiS₂", "r²SCAN+rVV10": 2.15, "HSE06+rVV10": 2.28, "rev-vdW-DF2": 2.53, "RPBE": 1.65}, {"member": "monolayer 1T-ZrS₂", "note": "The finer k-mesh moved r²SCAN+rVV10's binding energy from 2.13 to 2.60 eV, so it probably depends on the cell's size too. The finer k-mesh moved r²SCAN+rVV10's barrier from 3.36 to 3.93 eV, so it probably depends on the cell's size too.", "r²SCAN+rVV10": 2.6, "HSE06+rVV10": 2.96, "rev-vdW-DF2": 2.63, "RPBE": 1.68}, {"member": "monolayer GaS", "note": "The finer k-mesh moved r²SCAN+rVV10's binding energy from 2.21 to 2.53 eV, so it probably depends on the cell's size too. The finer k-mesh moved r²SCAN+rVV10's barrier from 4.27 to 4.53 eV, so it probably depends on the cell's size too.", "r²SCAN+rVV10": 2.53, "HSE06+rVV10": 2.71, "rev-vdW-DF2": 2.44, "RPBE": 1.53}, {"member": "monolayer GaSe", "note": "The finer k-mesh moved r²SCAN+rVV10's binding energy from 2.48 to 2.86 eV, so it probably depends on the cell's size too. The finer k-mesh moved r²SCAN+rVV10's barrier from 3.63 to 3.93 eV, so it probably depends on the cell's size too.", "r²SCAN+rVV10": 2.86, "HSE06+rVV10": 3.03, "rev-vdW-DF2": 2.7, "RPBE": 1.81}, {"member": "monolayer InSe", "note": "The path crosses the sheet about 5.2 Å from the defect's middle, and so beside the opening. The finer k-mesh moved r²SCAN+rVV10's barrier from 3.13 to 3.38 eV, so it probably depends on the cell's size too.", "r²SCAN+rVV10": 2.56, "HSE06+rVV10": 2.77, "rev-vdW-DF2": 2.49, "RPBE": 1.64}], "agreement": {"margin": 0.1, "all methods": {"on_each_member's_sign": {"agree": 16, "disagree": 0}, "on_each_pair's_order": {"agree": 78, "disagree": 12, "too_close_to_tell": 30}}, "rev-vdW-DF2 against r²SCAN+rVV10": {"on_each_member's_sign": {"agree": 16, "disagree": 0}, "on_each_pair's_order": {"agree": 85, "disagree": 6, "too_close_to_tell": 29}, "mean_difference": 0.113, "mean_absolute_difference_as_percent_of_the_mean_size": 5.7, "mean_absolute_difference_in_changes_between_members_as_percent_of_their_mean_size": 44.6}, "RPBE against r²SCAN+rVV10": {"on_each_member's_sign": {"agree": 16, "disagree": 0}, "on_each_pair's_order": {"agree": 80, "disagree": 8, "too_close_to_tell": 32}, "mean_difference": -0.852, "mean_absolute_difference_as_percent_of_the_mean_size": 30.5, "mean_absolute_difference_in_changes_between_members_as_percent_of_their_mean_size": 43.9}, "HSE06+rVV10 against r²SCAN+rVV10": {"on_each_member's_sign": {"agree": 14, "disagree": 0}, "on_each_pair's_order": {"agree": 74, "disagree": 2, "too_close_to_tell": 15}, "mean_difference": 0.358, "mean_absolute_difference_as_percent_of_the_mean_size": 12.6, "mean_absolute_difference_in_changes_between_members_as_percent_of_their_mean_size": 39.0}}}]}